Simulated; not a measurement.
{"guest": "Pt", "face": "Mo(111)", "about": "Pt in place of Mo, from the face inwards. That bears on whether it gathers at the face of a growing film of Mo, or is buried in it. The face was cut from the crystal with a = 3.15 Å.", "method": "Plane-wave PAW DFT in VASP 6.6.1, with its usual datasets at 450 eV. rev-vdW-DF2 made the structures, from the proposals of the learned potential PET-MAD. RPBE, BEEF-vdW and r²SCAN+rVV10 are single points on those, with all lengths scaled to each one's own lattice. The face is an ideal one, in a small cell with no other defect, and energies are electronic unless they say otherwise. The slab is Mo36, 9.7 Å thick with its lowest 9 atoms held, in a cell of 0.52 nm² by 23.5 Å. Its k-mesh is 3×3 for structures and 5×5 for energies, which are extrapolated from a Gaussian smearing of 0.2 eV, and have a dipole correction. The slab's runs have no spin, and each state was tested for a magnet from one start in rev-vdW-DF2. As the clean slab relaxed, an atom moved by 0.34 Å from the ideal cut. Against rev-vdW-DF2's, lengths are +0.9% in RPBE, +0.6% in BEEF-vdW, +0.0% in r²SCAN+rVV10. The guest is counted from solid Pt, and the atom that it replaces from solid Mo.", "search": "One Mo atom was replaced in each of 4 of its planes. At each site, PET-MAD relaxed 32 starts up to 1.5 Å off the site, and DFT the lowest one or two that stayed within 2.4 Å of it and left the other atoms on theirs. Any structure in which whole planes of the film had slid was set aside, even if lower, since these values are for the unfaulted film. The guest may be lower between the atoms, on top of the face, or where a neighbour has filled the site, none of which is sought here, and nor is any barrier.", "known_errors": ["Our check against measurements, mostly quoted ones, had only lone atoms in pure metals, with no halogen and only two on a lattice site. It added the interstitials' zero-point energies. For the deepest H's energy against the enthalpy of solution in the bulk, in 14 cases (H), rev-vdW-DF2 was off by a mean 0.11 eV (24% of their mean size), and by 21% in the changes between them, which met our mark. The first figure is 42% in RPBE, 52% in BEEF-vdW and 23% in r²SCAN+rVV10. For the face's state against the deepest, beside the enthalpy of segregation, in 15 cases (C, S, Si and H), rev-vdW-DF2 was off by a mean 0.29 eV (23% of their mean size), and by 56% in the changes between them, which missed our mark. The first figure is 25% in RPBE, 25% in BEEF-vdW and 30% in r²SCAN+rVV10. Those on a lattice site were off by 0.70 eV (50%) and 0.75 eV (79%), against measurements that we had marked beforehand as weak.", "In random samples, the differences between a case's states and tops moved by a mean 0.01 eV (1% of their mean size) and at most 0.10 eV, in 174 cases, with two more k-points each way in rev-vdW-DF2. Lone atoms' formation energies then moved by a mean 0.01 eV (1% of their mean size) and at most 0.14 eV, in 171 cases. The Bader charges' grid wasn't tested.", "Our DFT code, a second code with its own datasets, differed on the energies between states and tops by a mean 0.02 eV (1% of their mean size) and at most 0.14 eV, in 122 cases, and in r²SCAN+rVV10 by a mean 0.02 eV (1% of their mean size) and at most 0.15 eV, in 122 cases. It didn't repeat the formation energies.", "On lattice sites, a larger slab moved those differences in rev-vdW-DF2 by a mean 0.11 eV (13% of their mean size) and at most 0.53 eV, in 18 cases, and the formation energies by a mean 0.09 eV (5% of their mean size) and at most 0.59 eV, in 20 cases.", "Between the atoms, a larger slab moved those differences in rev-vdW-DF2 by a mean 0.08 eV (4% of their mean size) and at most 0.37 eV, in 9 cases, and the formation energies by a mean 0.05 eV (4% of their mean size) and at most 0.20 eV, in 9 cases.", "With three times the starts, on the same potential, 1 of 119 states and 1 of 15 tops were new or over 0.05 eV lower."], "sites": [{"site_under_the_outermost_atoms_Å": 0.0, "the_guest_lies": "in the site", "formation_energy_eV": {"rev-vdW-DF2": -0.95, "RPBE": -1.02, "BEEF-vdW": -1.01, "r²SCAN+rVV10": -0.98, "range": "0.07 eV, 7% of their mean size", "signs": "agree"}, "energy_over_that_at_5.2_Å_eV": {"rev-vdW-DF2": -1.44, "RPBE": -1.54, "BEEF-vdW": -1.57, "r²SCAN+rVV10": -1.52, "range": "0.13 eV, 9% of their mean size", "signs": "agree"}, "in_rev-vdW-DF2": {"move_off_the_site_Å": 0.04, "height_over_the_clean_face's_outermost_atoms_Å": 0.04, "nearest_neighbours_Å": {"Mo": [2.55, 2.72, 2.73, 2.73, 2.96, 2.96, 2.96]}, "bader_charge_e": -0.97, "largest_move_of_a_film_atom_Å": 0.06, "it_and_its_neighbours_Å": "Pt 0.00 0.00 0.04; Mo 0.00 0.00 -2.51; Mo -2.62 0.00 -0.71; Mo 1.31 -2.27 -0.71; Mo 1.31 2.27 -0.71; Mo -1.27 -2.20 -1.48; Mo -1.27 2.20 -1.48; Mo 2.54 0.00 -1.48"}}, {"site_under_the_outermost_atoms_Å": 0.7, "the_guest_lies": "in the site", "formation_energy_eV": {"rev-vdW-DF2": -0.57, "RPBE": -0.62, "BEEF-vdW": -0.53, "r²SCAN+rVV10": -0.62, "range": "0.09 eV, 15% of their mean size", "signs": "agree"}, "energy_over_that_at_5.2_Å_eV": {"rev-vdW-DF2": -1.06, "RPBE": -1.14, "BEEF-vdW": -1.09, "r²SCAN+rVV10": -1.17, "range": "0.11 eV, 10% of their mean size", "signs": "agree"}, "in_rev-vdW-DF2": {"move_off_the_site_Å": 0.18, "height_over_the_clean_face's_outermost_atoms_Å": -0.9, "nearest_neighbours_Å": {"Mo": [2.59, 2.7, 2.7, 2.7, 2.77, 2.77, 2.77, 2.95, 2.95, 2.95]}, "bader_charge_e": -1.25, "largest_move_of_a_film_atom_Å": 0.15, "it_and_its_neighbours_Å": "Pt 0.00 0.00 -0.90; Mo 0.00 0.00 -3.50; Mo -2.65 0.00 -1.39; Mo 1.33 2.30 -1.39; Mo 1.33 -2.30 -1.39; Mo -1.31 2.27 0.01; Mo -1.31 -2.27 0.01; Mo 2.62 0.00 0.01; Mo -1.26 2.18 -2.45; Mo -1.26 -2.18 -2.45; Mo 2.52 0.00 -2.45"}}, {"site_under_the_outermost_atoms_Å": 2.5, "the_guest_lies": "in the site", "formation_energy_eV": {"rev-vdW-DF2": 0.5, "RPBE": 0.52, "BEEF-vdW": 0.58, "r²SCAN+rVV10": 0.54, "range": "0.08 eV, 15% of their mean size", "signs": "agree"}, "energy_over_that_at_5.2_Å_eV": {"rev-vdW-DF2": 0.01, "RPBE": 0.0, "BEEF-vdW": 0.01, "r²SCAN+rVV10": 0.0, "range": "0.01 eV, of values near zero", "signs": "too near zero to tell"}, "in_rev-vdW-DF2": {"move_off_the_site_Å": 0.07, "height_over_the_clean_face's_outermost_atoms_Å": -2.52, "nearest_neighbours_Å": {"Mo": [2.67, 2.72, 2.75, 2.75, 2.75, 2.83, 2.83, 2.83, 3.04, 3.05, 3.05, 3.07, 3.08, 3.08]}, "bader_charge_e": -1.13, "largest_move_of_a_film_atom_Å": 0.14, "it_and_its_neighbours_Å": "Pt 0.00 0.00 -2.52; Mo 0.00 0.00 0.14; Mo 0.00 0.00 -5.24; Mo -2.62 0.00 -3.35; Mo 1.31 -2.27 -3.35; Mo 1.31 2.27 -3.35; Mo -1.30 -2.25 -1.40; Mo -1.30 2.25 -1.40; Mo 2.60 0.00 -1.40; Mo -1.26 -2.18 -4.23; Mo -1.26 2.18 -4.23; Mo 2.52 0.00 -4.23; Mo -2.50 0.00 -0.73; Mo 1.25 -2.17 -0.73; Mo 1.25 2.17 -0.73"}}, {"site_under_the_outermost_atoms_Å": 5.2, "the_guest_lies": "in the site", "formation_energy_eV": {"rev-vdW-DF2": 0.49, "RPBE": 0.52, "BEEF-vdW": 0.56, "r²SCAN+rVV10": 0.54, "range": "0.07 eV, 13% of their mean size", "signs": "agree"}, "in_rev-vdW-DF2": {"move_off_the_site_Å": 0.04, "height_over_the_clean_face's_outermost_atoms_Å": -5.15, "nearest_neighbours_Å": {"Mo": [2.68, 2.77, 2.77, 2.77, 2.77, 2.78, 2.79, 2.79, 3.09, 3.09, 3.09, 3.17, 3.18, 3.18]}, "bader_charge_e": -1.23, "largest_move_of_a_film_atom_Å": 0.07, "it_and_its_neighbours_Å": "Pt 0.00 0.00 -5.15; Mo 0.00 0.00 -7.84; Mo 0.00 0.00 -2.38; Mo -1.31 2.27 -4.25; Mo -1.31 -2.27 -4.25; Mo 2.62 0.00 -4.25; Mo -2.61 0.00 -6.13; Mo 1.31 2.26 -6.13; Mo 1.31 -2.26 -6.13; Mo -2.52 0.00 -3.37; Mo 1.26 2.18 -3.37; Mo 1.26 -2.19 -3.37; Mo -1.27 2.20 -7.06; Mo -1.27 -2.20 -7.06; Mo 2.54 0.00 -7.06"}}], "run_times": ["rev-vdW-DF2 single points on a crystal at several volumes in VASP, 2 runs (1 atoms): 353 s each on 16 vCPUs (AMD EPYC, Intel Xeon).", "RPBE single points on a crystal at several volumes in VASP, 2 runs (1 atoms): 21 to 25 s each on 16 vCPUs (AMD EPYC).", "BEEF-vdW single points on a crystal at several volumes in VASP, 2 runs (1 atoms): 420 to 467 s each on 16 vCPUs (AMD EPYC).", "r²SCAN+rVV10 single points on a crystal at several volumes in VASP, 2 runs (1 atoms): 94 to 132 s each on 16 vCPUs (AMD EPYC).", "a search with the learned potential PET-MAD, 5 runs (36 atoms): 25 to 39 s each on 16 vCPUs (AMD EPYC, Intel Xeon).", "rev-vdW-DF2 relaxation of a slab in VASP, with the learned potential PET-MAD choosing the steps, 6 runs (36 atoms): 427 to 840 s each on 16 vCPUs (AMD EPYC, Intel Xeon).", "rev-vdW-DF2 single point on a slab in VASP, with Bader's charges by critic2, 5 runs (36 atoms): 460 to 854 s each on 16 vCPUs (AMD EPYC, Intel Xeon).", "RPBE, BEEF-vdW and r²SCAN+rVV10 single points on a slab in VASP, 5 runs (36 atoms): 1,402 to 2,579 s each on 16 vCPUs (AMD EPYC, Intel Xeon).", "rev-vdW-DF2 test for spin in VASP, 5 runs (36 atoms): 797 to 2,037 s each on 16 vCPUs (AMD EPYC, Intel Xeon)."]}